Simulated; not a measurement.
{"material": "amorphous Fe₅₉B₂₈Mo₁₃", "nominal_atomic_percent": {"B": 28.0, "Fe": 59.0, "Mo": 13.0}, "how_its_cells_were_made": "The learned potential PET-OMat-S 1.0 cooled 4 melts of about 100 atoms (starting temperature 3300 to 3500 K) at 90 to 97 K/ps, with its pressure corrected to DFT's, to 45% of their starting temperature, and then to 300 K in a few ps. VASP, in r²SCAN at one k-point, with collinear spin from a ferromagnetic start, then relaxed each glass's atoms and volume at 0 K. So fast a quench leaves more disorder than a real glass has, and the composition may really crystallise or unmix.", "cell": "Number 1 of 3. One cell's values scatter about the glass's.", "atoms_in_the_cell": {"B": 28, "Fe": 59, "Mo": 13}, "structure": {"method": "A learned potential's quench, relaxed in r²SCAN by VASP.", "cubic_cell_side_angstrom": 10.17, "positions_angstrom": {"B": [[7.09, 8.34, 3.04], [8.64, 0.02, 5.25], [6.28, 4.35, 7.83], [4.53, 6.83, 0.28], [7.82, 6.44, 0.64], [3.54, 5.51, 3.15], [4.58, 3.23, 1.24], [4.96, 2.07, 10.11], [4.11, 2.25, 8.58], [3.01, 4.37, 6.21], [1.71, 7.38, 8.21], [8.65, 3.77, 4.55], [5.82, 0.95, 3.13], [10.1, 5.0, 7.74], [6.19, 4.99, 3.8], [9.86, 7.36, 3.05], [3.08, 9.26, 2.03], [3.02, 7.58, 6.89], [8.8, 4.99, 1.32], [8.32, 9.69, 3.3], [0.83, 10.11, 7.49], [6.45, 9.47, 7.67], [8.71, 9.86, 10.08], [1.02, 2.12, 1.55], [3.87, 0.74, 9.58], [10.07, 9.14, 6.05], [0.07, 1.72, 7.6], [2.47, 8.57, 3.58]], "Fe": [[4.69, 0.52, 7.47], [2.13, 0.15, 0.58], [5.18, 8.09, 8.52], [1.72, 6.37, 2.72], [6.3, 2.37, 8.45], [7.64, 4.02, 2.82], [7.65, 5.85, 5.01], [8.65, 8.47, 1.52], [7.36, 4.14, 10.16], [2.69, 2.36, 5.33], [7.78, 6.4, 2.66], [2.34, 7.63, 0.32], [4.58, 3.13, 6.81], [9.76, 7.21, 7.33], [8.93, 2.18, 5.85], [6.58, 2.28, 1.25], [4.35, 4.53, 4.67], [9.78, 5.24, 3.33], [9.7, 0.54, 1.74], [6.19, 7.64, 1.29], [6.14, 0.23, 9.59], [8.28, 1.69, 9.79], [4.75, 1.2, 4.92], [0.36, 0.9, 9.54], [0.11, 9.6, 3.9], [6.79, 0.99, 6.41], [0.83, 4.37, 1.25], [4.85, 4.12, 9.44], [9.16, 2.9, 1.39], [1.04, 8.63, 2.0], [9.02, 5.63, 9.38], [5.44, 5.17, 1.81], [7.1, 7.87, 6.49], [2.25, 1.62, 7.73], [7.77, 5.71, 7.39], [0.43, 3.3, 9.23], [3.4, 7.0, 4.78], [5.7, 7.03, 4.07], [4.58, 9.31, 3.47], [1.84, 4.8, 4.57], [4.31, 1.03, 1.72], [6.85, 10.01, 1.74], [6.21, 6.09, 9.32], [3.51, 6.44, 8.74], [9.7, 5.05, 5.74], [1.75, 5.86, 6.81], [4.87, 8.71, 6.09], [2.8, 4.08, 8.23], [0.94, 3.42, 6.64], [4.43, 9.07, 0.46], [6.63, 9.61, 4.54], [0.3, 8.55, 9.38], [10.05, 6.64, 1.08], [0.63, 0.99, 5.67], [3.16, 5.2, 0.85], [5.41, 3.01, 3.23], [8.59, 7.97, 4.62], [3.88, 7.3, 2.23], [1.22, 5.69, 9.3]], "Mo": [[0.34, 2.75, 3.72], [2.89, 3.34, 2.74], [0.94, 7.38, 4.97], [7.88, 1.67, 3.66], [2.51, 9.61, 5.68], [2.7, 9.29, 8.4], [8.75, 10.08, 7.68], [8.48, 3.33, 7.86], [2.12, 0.78, 3.17], [2.7, 2.61, 0.15], [4.87, 5.88, 6.8], [6.71, 3.59, 5.63], [7.79, 8.06, 9.14]]}}, "density": {"method": "The volume that VASP's r²SCAN gave after the learned potential's quench.", "known_error": "Against 31 measured amorphous metals it was 3% high on average, and its root-mean-square error in a change was 9%.", "g_per_cm3": 7.65}}